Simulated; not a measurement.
{"formula": "Sc3In2", "space_group": "R-3m", "property": "plasma frequency and Fermi velocity", "method": {"name": "r²SCAN", "program": "The DFT code and BoltzTraP2 26.3.1", "known_error": "In our tests on 28 metals, its plasma frequencies missed the measured ones by 13% in the median and were mostly too high, most of all in the magnets Fe and FeSn, at 1.7 and 2.6 times the measured."}, "notes": ["BoltzTraP2 interpolated the bands from 512 irreducible k-points. The sums over the Fermi surface are at 300 K, without spin–orbit coupling. The plasma frequency is Drude's, unscreened. All electrons are taken to have one mean free path λ, which isn't calculated. Correlations that make electrons heavier are left out."], "structure": {"cell": {"a": 4.935, "c": 16.292}, "sites": [["Sc", "3a", 0, 0, 0], ["Sc", "6c", 0, 0, 0.2075], ["In", "6c", 0, 0, 0.4087]], "relaxed_in": "r²SCAN", "starting_structure": "a calculated one from the Alexandria database"}, "values": {"plasma_frequency_eV": 3.27, "rms_fermi_velocity_1e5_m_per_s": 3.28, "resistivity_times_mean_free_path_1e-16_ohm_m2": 16.3, "lowest_plasma_frequency_eV": 2.99, "highest_plasma_frequency_eV": 3.77, "resistivity_times_mean_free_path_along_best_axis_1e-16_ohm_m2": 13.3, "resistivity_times_mean_free_path_along_worst_axis_1e-16_ohm_m2": 18.3}, "ground_state": {"method": "r²SCAN", "program": "dft", "energy_above_hull_meV_per_atom": 48, "magnetic_order": "none"}, "notes_on_the_results": {"notes": ["The plasma frequency is 2.99 eV in the ab plane and 3.77 along c, with a root mean square of 3.27. On their own k-mesh, these sums have 0.87 states per eV and atom at the Fermi level.", "The resistivity times λ is 18.3 × 10⁻¹⁶ Ω m² in the ab plane and 13.3 along c, with a harmonic mean of 16.3.", "The remaining notes are on the crystal's structure and ground state.", "Another structure of this formula, one built by analogy with a form of Sc₃Ga₂, in space group I4/mcm, lies 19 meV per atom below the crystal."]}, "run_times": {"this_property": ["r²SCAN single point with band energies, 4 runs (5 atoms, 448 k-points): from 8 s (bands at 72 k-points) to 19 s (bands at 320 k-points) on 4 vCPUs (AMD EPYC), summing to 59 s.", "r²SCAN single point with band energies (5 atoms, 448 k-points, bands at 512 k-points): 9 s on 16 vCPUs (AMD EPYC).", "BoltzTraP2, band interpolation and Boltzmann transport, 3 runs (5 atoms, 5 bands): from 3 s (72 irreducible k-points) to 4 s (512 irreducible k-points) on 4 vCPUs (Intel Xeon), summing to 11 s.", "Together these used 7.1 vCPU-minutes."]}}